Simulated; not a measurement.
{"formula": "YNiC2", "space_group": "Amm2", "property": "relaxed structure and ground state", "method": {"name": "PBE0", "program": "dft", "in_general": "The crystal is relaxed with density functional theory in a plane-wave PAW code, using PBE0, a hybrid functional with a quarter of exact exchange, with spin. DFT starts from a learned potential's guess (PET-MAD or PET-OMat) where that lies near the starting structure, and from the starting structure too where the guess goes far. A few collinear magnetic orders are tried wherever a moment survives, and the relaxation keeps the starting symmetry unless such an order lowers it. All this is at 0 K, for perfectly ordered crystals, without zero-point energy, spin–orbit coupling, a Hubbard U or long-range dispersion forces. Here r²SCAN relaxes each crystal first and searches its magnetic orders. PBE0 then relaxes it again on a coarser k-mesh, and its energy is corrected to the usual mesh by the change that r²SCAN shows between the two. In HSE06, where we tested it, that leaves an error of about 2 meV per atom in an insulator, and up to 20 in a metal. Where both functionals give a crystal no moments and a gap of over 0.15 eV, and r²SCAN shows that the coarser mesh displaces its structure, that is corrected in the same way.", "caveats": ["Elemental Ni's magnetic order and energy are in doubt, since its d orbitals have several states. In our tests in HSE06, a ferromagnet of lower symmetry lay 0.05 eV per atom below the cubic one that was compared."]}, "notes": ["PBE0 began from r²SCAN's result, and ran on a coarser k-mesh. Its energy is corrected to the usual mesh by the change that r²SCAN shows between the two, which in a metal leaves it uncertain by 5 to 20 meV per atom.", "Elemental Ni's magnetic order and energy are in doubt, since its d orbitals have several states. In our tests in HSE06, a ferromagnet of lower symmetry lay 0.05 eV per atom below the cubic one that was compared."], "values": {"volume_Å3_per_atom": 12.01, "density_g_per_cm3": 5.93, "formation_energy_eV_per_atom": -0.393, "band_gap_eV": 0.0, "magnetic_order": "none"}, "structure": {"cell": {"a": 3.586, "b": 4.468, "c": 5.994}, "sites": [["Y", "2a", 0, 0, 0], ["Ni", "2b", 0.5, 0, 0.3934], ["C", "4e", 0.5, 0.152, 0.6998]], "relaxed_in": "PBE0", "starting_structure": "a calculated one from the Materials Project", "before_relaxation": {"space_group": "Amm2", "cell": {"a": 3.611, "b": 4.486, "c": 5.982}, "sites": [["Y", "2a", 0, 0, 0], ["Ni", "2b", 0.5, 0, 0.3897], ["C", "4e", 0.5, 0.1526, 0.6999]]}}, "notes_on_the_results": {"notes": ["Relaxed YNiC₂: space group Amm2, 4 atoms in the primitive cell, 12.01 Å³ per atom, 5.93 g/cm³", "Neighbours: Y has 8 C (4 at 2.63 and 4 at 2.66 Å) and 6 Ni (4 at 2.93 and 2 at 2.96 Å). Ni has 4 C (2 at 1.94 and 2 at 1.96 Å) and 6 Y (4 at 2.93 and 2 at 2.96 Å). C has 1 C at 1.36 Å, 2 Ni at 1.94 and 1.96 Å and 4 Y (2 at 2.63 and 2 at 2.66 Å). The shortest Y–Y distance is 3.59 Å and Ni–Ni 3.59 Å.", "Formation energy: −0.393 eV per atom, from hcp Y (space group P6_3/mmc, ferromagnetic in the lowest state that our search found in PBE0, unlike the real metal), fcc Ni (space group Fm-3m, antiferromagnetic in the lowest state that our search found in PBE0, unlike the real metal) and graphite (space group P6_3/mmc).", "Magnetism: no moments. No lower state with moments came from a search in r²SCAN, or from a start with high spins in PBE0.", "r²SCAN had relaxed the crystal to 12.11 Å³ per atom.", "Band gap (PBE0): none, so it is a metal."]}, "run_times": {"this_calculation": ["r²SCAN single point, 6 runs (4 atoms): from 6 s (640 k-points, light settings) to 36 s (4,500 k-points) on 4 vCPUs, summing to 78 s.", "r²SCAN relaxation (4 atoms, 800 k-points, 6 steps): 13 s on 4 vCPUs (AMD EPYC).", "r²SCAN relaxation (4 atoms, 4,050 k-points, 4 steps): 23 s on 16 vCPUs (AMD EPYC).", "PBE0 single point, 3 runs (4 atoms, 9×9×9 k-mesh): from 2.3 min to 4.1 min (spin-polarised) on 16 vCPUs, summing to 10 min.", "PBE0 relaxation (4 atoms, 9×9×9 k-mesh, 7 steps): 4.3 min on 16 vCPUs (AMD EPYC).", "Together these used 4.0 vCPU-hours."]}}